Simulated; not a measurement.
{"reaction": "PtF4 → PtF3 + F", "what": "Loss of F from platinum tetrafluoride as a radical, in the gas", "about": "Each species is calculated as one uncharged molecule in vacuum, in its lowest form found, whatever its form in a real solid, liquid or vapour. Molecules are chosen to fill series, and some have never been made.", "series": ["Loss of F from MF4 as a radical, in the gas", "Loss of X from PtX4 as a radical, in the gas", "Loss of F from PtFₙ as a radical, in the gas"], "method": {"program": "The DFT code, in Gaussian basis sets, with all electrons and scalar relativity (X2C).", "structures": "Shapes, conformers and spins were searched with the learned potential OrbMol-v2. The lowest few of each spin were then relaxed in PBE0-D3(BJ), which also gave the harmonic vibrations. That used x2c-TZVPPall on C and H, and the energies' basis on other atoms.", "energies": "Single points on those structures, each with a search for lower electronic states, in x2c-TZVPPall (quadruple zeta from K on) with added diffuse functions, and with no counterpoise correction. Open shells are unrestricted, and so is a singlet where that lowers it. Each species has the spin that is lowest in ωB97M-V, which is the main method. ωB97M(2) is a double hybrid. Its second-order term can fail badly for a partly filled d shell, above all in the first row.", "CCSD(T)": "On restricted Hartree–Fock orbitals, in x2c-TZVPPall, plus MP2's change on going to x2c-QZVPPall with added diffuse functions. Hf to Hg instead have cc-pwCVTZ-PP and cc-pwCVQZ-PP, with core potentials. The valence is correlated, with any shells just under it, and the rest is frozen. It isn't extrapolated to a complete basis. Where CCSD(T)'s reference wasn't Hartree–Fock's lowest determinant, both runs of MP2 kept that reference, by maximum overlap. ", "thermal_terms": "An ideal gas at 1 bar, of rigid rotors with PBE0-D3(BJ)'s unscaled harmonic vibrations. The entropy of modes under about 100 cm⁻¹ is damped by Grimme's formula. Only one conformer counts, so entropies and free energies of floppy molecules are rough. All the methods share these terms, and the spin–orbit shift.", "charges_and_bond_orders": "Intrinsic charges and spin populations come from the DFT code's own form of intrinsic atomic orbitals, and bond orders are Wiberg–Mayer indices in similar orbitals.", "spin_orbit_coupling": "Its shift is that of self-consistent two-component PBE0, in a triple-zeta basis with spin–orbit core potentials on heavy atoms. A light degenerate radical has its first-order lowering instead, and a free F, Cl or Br atom has its hydride's shift plus that lowering (an atom's from the DFT code's built-in PBE atom)."}, "check_against_measurements": "This reaction counts as unchecked, as the check had too few cases like it. On 30 measured transition metals' bond enthalpies (nearly all to F, Cl or methyl, and none of them to Zr or Hf), ωB97M-V is off by a mean of 18 kJ/mol (4.8%), and passes the marks that were set beforehand.", "check_of_the_search": "Of 139 random reactions that were searched again, with 2.5 times the effort and other random starts, 0 of 263 species and 2 of 32 saddles came out over 4 kJ/mol lower. The largest fall in a barrier was 41 kJ/mol (13%). The reaction enthalpies moved by a mean of 0.1 kJ/mol (0.04%). That leaves out 1 whose repeat hadn't ended.", "doubts": ["Some of these results are doubtful; see the notes after them."], "products_less_reactants": {"enthalpy_at_298_K_kJ_per_mol": {"ωB97M-V": 269.2, "PBE0-D3(BJ)": 287.7, "r²SCAN-D4": 337.5, "ωB97M(2)": 277.5, "CCSD(T)": 269.8}, "agreement": "The 5 values agree on its sign. They span 68 kJ/mol, or 25% of ωB97M-V's.", "its_parts_kJ_per_mol": {"ωB97M-V electronic energy": 277.1, "spin–orbit shift": -4.1, "PBE0-D3(BJ) zero-point energy": -7.7, "heating to 298 K": 3.8}, "PBE0-D3(BJ)_entropy_at_298_K_J_per_mol_K": 151, "ωB97M-V_Gibbs_energy_at_1_bar_kJ_per_mol": {"298 K": 224, "500 K": 194, "700 K": 164}, "D3(BJ)_dispersion's_part_of_PBE0's_value_kJ_per_mol": 2.0}, "the_broken_bond_in_PBE0-D3(BJ)": {"ligand": "F", "distances_Å": {"Pt–F": 1.865}, "bond_order": 0.6, "relaxed_force_constant_N_per_m": 465, "ligand's_intrinsic_charge_e": -0.51, "ligand's_Bader_charge_e": -0.52, "electronic_energy_to_part_the_unrelaxed_fragments_kJ_per_mol": 303, "their_relaxation_afterwards_kJ_per_mol": {"the rest": -7, "the ligand": 0}}, "ceilings_on_the_rate": {"method": "A rough ceiling, as no path was searched: the equilibrium constant, times the rate at which the two products would rejoin if every collision of hard spheres 5 Å across did so, and at most kT/h. A barrier to rejoining, a change of spin or the need to line up makes the real rate lower, perhaps by powers of ten. It's the forward rate alone, in the high-pressure limit, so a small molecule at a reactor's pressure can be far slower, and a surface far faster. The rates aren't checked against measurements, and an error of 10 kJ/mol changes one 8-fold at 300 °C. The methods share their entropies, whose error can be tenfold too, and isn't in the spread.", "200 °C": {"log10_of_the_rate_per_s": {"ωB97M-V": -11.9, "PBE0-D3(BJ)": -13.9, "r²SCAN-D4": -19.4, "ωB97M(2)": -12.8, "CCSD(T)": -12.0}, "spread_across_methods_in_powers_of_ten": 7.5, "in_ωB97M-V": {"set_by": "the products' parting", "ΔH_kJ_per_mol": 270, "log10_of_the_prefactor_of_exp(−ΔH/RT)_per_s": 17.9}}, "300 °C": {"log10_of_the_rate_per_s": {"ωB97M-V": -6.8, "PBE0-D3(BJ)": -8.4, "r²SCAN-D4": -13.0, "ωB97M(2)": -7.5, "CCSD(T)": -6.8}, "spread_across_methods_in_powers_of_ten": 6.2, "in_ωB97M-V": {"set_by": "the products' parting", "ΔH_kJ_per_mol": 269, "log10_of_the_prefactor_of_exp(−ΔH/RT)_per_s": 17.8}}, "400 °C": {"log10_of_the_rate_per_s": {"ωB97M-V": -3.2, "PBE0-D3(BJ)": -4.6, "r²SCAN-D4": -8.5, "ωB97M(2)": -3.8, "CCSD(T)": -3.2}, "spread_across_methods_in_powers_of_ten": 5.3, "in_ωB97M-V": {"set_by": "the products' parting", "ΔH_kJ_per_mol": 269, "log10_of_the_prefactor_of_exp(−ΔH/RT)_per_s": 17.7}}}, "species": [{"species": "PtF4", "name": "platinum tetrafluoride", "formula": "F4Pt", "spin": "triplet", "⟨S²⟩_in_ωB97M-V": 2.006, "spins_tried": ["singlet", "triplet", "quintet"], "electronic_energies_of_other_low_spins_over_this_one_kJ_per_mol": {"broken-symmetry singlet (a mixture of spins, with ⟨S²⟩ = 0.95 in ωB97M-V)": {"ωB97M-V": 26.3, "PBE0-D3(BJ)": 23.6, "r²SCAN-D4": 18.9, "ωB97M(2)": 22.5}}, "starts_relaxed": {"by the learned potential": 42, "by DFT, until clearly higher": 16}, "in_PBE0-D3(BJ)": {"bonds_to_the_centre": [{"ligand": "F", "count": 2, "distances_Å": {"Pt–F": 1.811}, "bond_order": 0.76, "relaxed_force_constant_N_per_m": 537, "ligand's_intrinsic_charge_e": -0.4}, {"ligand": "F", "count": 2, "distances_Å": {"Pt–F": 1.865}, "bond_order": 0.6, "relaxed_force_constant_N_per_m": 465, "ligand's_intrinsic_charge_e": -0.51}], "angles_degrees": {"F–Pt–F": [90, 180]}, "centre's_charge_e": {"intrinsic": 1.81, "Bader": 1.94}, "centre's_intrinsic_spin_population": 1.24, "dipole_moment_D": 0.0, "highest_filled_level_eV": -9.9, "orbital_gap_eV": 2.74, "zero_point_energy_kJ_per_mol": 22.8, "entropy_at_298_K_J_per_mol_K": 330, "strongest_harmonic_infrared_bands_[cm⁻¹,km/mol]": [[219, 11], [247, 9], [265, 8], [696, 167], [751, 156]], "atoms_Å": "Pt 0.000 0.000 0.000; F -1.399 0.830 -0.797; F -0.171 1.127 1.476; F 1.398 -0.831 0.798; F 0.172 -1.128 -1.475"}}, {"species": "PtF3", "name": "platinum trifluoride", "formula": "F3Pt", "spin": "doublet", "⟨S²⟩_in_ωB97M-V": 0.754, "spins_tried": ["doublet", "quartet"], "starts_relaxed": {"by the learned potential": 34, "by DFT, until clearly higher": 11}, "in_PBE0-D3(BJ)": {"bonds_to_the_centre": [{"ligand": "F", "count": 1, "distances_Å": {"Pt–F": 1.867}, "bond_order": 0.77, "relaxed_force_constant_N_per_m": 441, "ligand's_intrinsic_charge_e": -0.45}, {"ligand": "F", "count": 2, "distances_Å": {"Pt–F": 1.85}, "bond_order": 0.67, "relaxed_force_constant_N_per_m": 491, "ligand's_intrinsic_charge_e": -0.5}], "angles_degrees": {"F–Pt–F": [92, 176]}, "centre's_charge_e": {"intrinsic": 1.45, "Bader": 1.52}, "centre's_intrinsic_spin_population": 0.7, "dipole_moment_D": 2.73, "highest_filled_level_eV": -9.05, "orbital_gap_eV": 3.09, "zero_point_energy_kJ_per_mol": 15.2, "entropy_at_298_K_J_per_mol_K": 322, "strongest_harmonic_infrared_bands_[cm⁻¹,km/mol]": [[102, 10], [135, 4], [251, 6], [657, 29], [702, 184]], "atoms_Å": "Pt 0.000 0.000 0.000; F -1.293 -0.719 -1.138; F -1.179 0.055 1.425; F 1.276 -0.005 -1.339"}}, {"species": "F", "name": "fluorine atom", "formula": "F", "smiles": "[F]", "spin": "doublet", "⟨S²⟩_in_ωB97M-V": 0.752}], "notes_on_the_results": {"doubts": ["PtF4 has a degenerate ground state, whose spin–orbit lowering (about 20 kJ/mol to first order) is treated only roughly, and may be missed in part or wholly. Every method shares that error.", "The DFT code warned of PtF4 in CCSD(T) (reference not lowest), so that method's value is less sure."]}, "run_times": ["search over shapes, conformers and spins, with the learned potential OrbMol-v2, 2 runs (4 to 5 atoms): 16 to 43 s each on 4 vCPUs (AMD EPYC, Intel Xeon).", "PBE0-D3(BJ) relaxations and vibrations, in the DFT code, 3 runs (1 to 5 atoms): 4 to 4,633 s each on 4 vCPUs (AMD EPYC).", "single points in four functionals, with PBE0's charges and bond orders, in the DFT code, 4 runs (1 to 5 atoms): 3 to 351 s each on 4 vCPUs (AMD EPYC).", "PBE0 single points without and with spin–orbit coupling, in the DFT code, 3 runs (2 to 5 atoms): 3 to 57 s each on 4 vCPUs (AMD EPYC).", "CCSD(T) in a triple-zeta basis, and MP2 in a quadruple-zeta one, in the DFT code, 3 runs (4 to 5 atoms): 317 to 801 s each on 8 vCPUs (AMD EPYC).", "CCSD(T) in a triple-zeta basis, and MP2 in a quadruple-zeta one, in the DFT code (1 atoms): 4 s on 4 vCPUs (AMD EPYC).", "PBE0-D3(BJ) single points of the two unrelaxed fragments, in the DFT code (4 atoms): 26 s on 4 vCPUs (AMD EPYC)."]}